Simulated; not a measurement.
{"formula": "GaSbF6", "space_group": "C2/m", "property": "spin–orbit splittings at the band edges", "method": {"name": "r²SCAN with spin–orbit coupling", "program": "dft", "known_error": "In our tests on 11 semiconductors with no atom heavier than tellurium, r²SCAN's split-off energies were typically 5% under the measured ones (in Carrier and Wei, arXiv:cond-mat/0403409), while its gaps are usually too narrow, and its spin splittings have had only one test against measurement (Sakano et al., arXiv:1205.3005)."}, "notes": ["The bands, and so the gap, were made self-consistent with spin–orbit coupling, with no atom moved.", "The crystal has an inversion, which with time reversal keeps every level twofold, so no band's spins are split.", "Coordinates of k are in the reciprocal axes of the conventional cell.", "The remaining notes are on the crystal's structure and ground state.", "The gap of a halide in r²SCAN is typically 25 to 35% too narrow, by our tests."], "structure": {"cell": {"a": 9.471, "b": 5.776, "c": 5.498, "beta": 124.74}, "sites": [["Ga", "2a", 0, 0, 0], ["Sb", "2d", 0, 0.5, 0.5], ["F", "4i", 0.2297, 0, 0.1106], ["F", "8j", 0.0583, 0.2316, 0.2865]], "relaxed_in": "r²SCAN", "starting_structure": "a calculated one from the Alexandria database"}, "values": {"r²SCAN_gap_without_the_coupling_eV": 4.12, "r²SCAN_gap_with_the_coupling_eV": 4.06, "valence_top_at": "zone-boundary point k = (0.5, 0.5, −0.5)", "conduction_bottom_at": "zone-boundary point k = (1, 0, −0.5)", "valence_spin_splitting_meV": 0, "valence_spin_splitting_coefficient_α_eV_Å": 0, "conduction_spin_splitting_meV": 0, "conduction_spin_splitting_coefficient_α_eV_Å": 0}, "ground_state": {"method": "r²SCAN", "program": "dft", "energy_above_hull_meV_per_atom": 98, "magnetic_order": "none"}, "notes_on_the_results": {"notes": ["Without the coupling, neither edge is a threefold level that lies clear of the other bands, so no split-off energy is given."]}, "run_times": {"this_property": ["r²SCAN+SOC single point with band energies (8 atoms, 72 k-points, with a search for the band edges over many further k-points): 9 s on 16 vCPUs (AMD EPYC)."]}}